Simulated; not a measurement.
{"material": "amorphous Sc₀.₆Ga₀.₄O₁.₅ on monolayer WSe₂", "family": "amorphous insulators on monolayer channels", "design": {"channel": "WSe2", "host": "Sc", "guest": "Ga", "share": 0.4, "nitrogen": 0}, "what": "one periodic stack of amorphous Sc₀.₆Ga₀.₄O₁.₅ and monolayer WSe₂, with two interfaces", "formula": "Ga21Sc31W12H8O82Se24", "method": "A stack is periodic, with one perfect trigonal prismatic sheet of 12 formula units between the two faces of a film of the insulator. The film was melted and quenched alone by the learned potential PET-MAD, with every mass set to 25 u, and four hydrogens on each face, which extra anions balance (two H₂O in an oxide). Restraints kept it within 21 Å, the anions apart, and each hydrogen on an anion near its face. That potential, with D3's dispersion, laid the sheet on the film and set the stack's height. Then r²SCAN+rVV10 relaxed its atoms for up to about eight steps at Γ, and r²SCAN at one other k-point lined up the sheet and the film's middle by the potentials at their atoms. The insulator's edges are medians over 6 cells of the glass alone, which PET-MAD quenched and r²SCAN relaxed. They are from PBE0 with 1/ε∞ of exact exchange, in one snapshot of PET-MAD's zero-point and 300 K vibrations. The sheet is cut from the 2H crystal, as r²SCAN+rVV10 relaxes that. Its edges are the free sheet's in HSE06, each moved as spin–orbit coupling moves r²SCAN's. The code is our DFT code, but for the crystal, the spin–orbit shifts and the glass's ε∞, which are VASP's.", "check_against_measurements": {"summary": "This method failed its check, against 20 barriers for holes by photoemission on MoS₂ and WS₂ of one or more layers. A change of insulator was 1.31 eV off (root mean square), where 0.5 was allowed and predicting no change gives 1.28. The values were 1.0 eV off, and the worst, one each of TiO₂ and ZnO, 2.5 eV. Three changes of channel on silica were 0.95 eV off, against 0.57. Six conduction edges by internal photoemission were from 0.4 eV too low to 1.4 eV too high. These figures are from before hydrogen was tethered to the anions in the melt. The channel's gap, which the barrier for electrons subtracts, is unchecked, as are the density, the permittivity and the bonds.", "properties": {}}, "caveats": ["The barriers rest on the dipoles of the film's faces, which the potential and the assumed amount of hydrogen set, and the standard errors leave that out. The potential feels no long-range field, and nothing keeps a film unpolarised. So a stack's barriers are for the film's middle, between faces whose own can differ by 2 eV. An insulator that is grown on a sheet may meet it quite differently, and its screening of the sheet's gap isn't included.", "A stack has a gap if r²SCAN gives it over 0.3 eV at its one k-point. The others are averaged in, and the mean is unsound if they are the majority.", "By our own rule, a cell is partly crystallised if its cations' strongest Bragg peak is over half a perfect crystal's. Glassy ones have 0.15 to 0.4 of it, and some lie between.", "The hybrid's gaps of these glasses can miss those of real films by about 2 eV either way. Silica's is 9.9 eV against a measured 8.9 (Afanas'ev and Stesmans, 2000).", "The quick quench leaves defects in some films, such as molecules of water, or silicon with under four anions."], "this_stack": {"electron_barrier_ev": 0.693, "hole_barrier_ev": 2.968, "r2scan_gap_at_one_k_point_ev": 2.236}, "mean_of_all_stacks": {"electron_barrier_ev": 1.123, "hole_barrier_ev": 2.538, "percent_with_a_gap": 100.0}, "partly_crystallised": false, "strongest_bragg_peak_of_the_cations": 0.377, "closest_pair_across_without_hydrogen": {"atoms": "Se–O", "angstrom": 2.89}, "hydrogens_on_no_anion": 0, "oxygens_with_two_or_more_hydrogens": 0, "quench_ps": 14.4, "structure_from_learned_potential": {"lattice_angstrom": [[11.424, 0.0, 0.0], [-5.712, 9.894, 0.0], [0.0, 0.0, 24.164]], "sites_fractional": [["W", 0.1532, 0.6927, 0.0647], ["Se", 0.8207, 0.36, 0.9961], ["Se", 0.8206, 0.3597, 0.1343], ["W", 0.3201, 0.0261, 0.0649], ["Se", 0.9868, 0.6926, 0.9961], ["Se", 0.9876, 0.6927, 0.1344], ["W", 0.1541, 0.1934, 0.0652], ["Se", 0.8224, 0.859, 0.9969], ["Se", 0.8214, 0.8598, 0.1332], ["W", 0.3192, 0.5264, 0.0641], ["Se", 0.9878, 0.1935, 0.9963], ["Se", 0.9872, 0.1932, 0.134], ["W", 0.4869, 0.8614, 0.0633], ["Se", 0.1532, 0.5263, 0.9954], ["Se", 0.1543, 0.527, 0.1337], ["W", 0.4869, 0.3595, 0.0649], ["Se", 0.1543, 0.027, 0.9961], ["Se", 0.1546, 0.027, 0.1342], ["W", 0.6546, 0.6932, 0.0645], ["Se", 0.3201, 0.3598, 0.9965], ["Se", 0.3207, 0.3609, 0.1335], ["W", 0.8212, 0.0265, 0.0649], ["Se", 0.4878, 0.6932, 0.9951], ["Se", 0.4863, 0.6955, 0.1307], ["W", 0.6544, 0.1938, 0.0651], ["Se", 0.3192, 0.8598, 0.9952], ["Se", 0.3208, 0.8597, 0.1332], ["W", 0.8209, 0.5263, 0.0653], ["Se", 0.4875, 0.1927, 0.9964], ["Se", 0.4865, 0.1925, 0.1336], ["W", 0.9887, 0.8595, 0.0653], ["Se", 0.654, 0.5258, 0.996], ["Se", 0.6529, 0.5267, 0.1335], ["W", 0.9871, 0.3604, 0.0651], ["Se", 0.6552, 0.0281, 0.9959], ["Se", 0.6534, 0.0259, 0.133], ["O", 0.6593, 0.2914, 0.6747], ["O", 0.4193, 0.7151, 0.7632], ["O", 0.5659, 0.6968, 0.5412], ["O", 0.2055, 0.4377, 0.7424], ["O", 0.0673, 0.1081, 0.4709], ["Ga", 0.5711, 0.5673, 0.5], ["O", 0.183, 0.4384, 0.2815], ["O", 0.9202, 0.2182, 0.3971], ["O", 0.8024, 0.24, 0.5987], ["O", 0.0022, 0.7233, 0.4608], ["Sc", 0.4493, 0.0775, 0.4149], ["Ga", 0.1234, 0.8162, 0.7985], ["Ga", 0.4735, 0.1817, 0.2844], ["Sc", 0.6343, 0.5938, 0.3828], ["Ga", 0.3386, 0.0434, 0.7089], ["Sc", 0.3001, 0.313, 0.7255], ["O", 0.1838, 0.9588, 0.7503], ["Ga", 0.3491, 0.5753, 0.2861], ["O", 0.1233, 0.9554, 0.4034], ["Sc", 0.6956, 0.1666, 0.7273], ["O", 0.4145, 0.4836, 0.6779], ["O", 0.7474, 0.0496, 0.6796], ["Sc", 0.9311, 0.2064, 0.6463], ["O", 0.1859, 0.2324, 0.7989], ["O", 0.6833, 0.7817, 0.8025], ["O", 0.6307, 0.1854, 0.3116], ["Sc", 0.9079, 0.8342, 0.4409], ["Ga", 0.6363, 0.9369, 0.4541], ["Ga", 0.6365, 0.0954, 0.5774], ["O", 0.2045, 0.3776, 0.4032], ["Sc", 0.397, 0.7327, 0.5403], ["Sc", 0.5991, 0.3775, 0.7372], ["Sc", 0.1725, 0.7981, 0.416], ["O", 0.7551, 0.7459, 0.6295], ["O", 0.6932, 0.3395, 0.4956], ["O", 0.0364, 0.4625, 0.8099], ["O", 0.4005, 0.1749, 0.3567], ["O", 0.7511, 0.5142, 0.3503], ["O", 0.7558, 0.6665, 0.263], ["Sc", 0.0954, 0.6777, 0.619], ["Ga", 0.4427, 0.8814, 0.7861], ["O", 0.9245, 0.039, 0.6083], ["Sc", 0.0646, 0.2764, 0.3225], ["Ga", 0.002, 0.524, 0.3706], ["O", 0.917, 0.5467, 0.6712], ["O", 0.688, 0.5781, 0.7209], ["Sc", 0.324, 0.9711, 0.5634], ["O", 0.0313, 0.6919, 0.3423], ["O", 0.6034, 0.3564, 0.2546], ["Sc", 0.2448, 0.5145, 0.6656], ["Ga", 0.09, 0.4413, 0.5446], ["O", 0.9125, 0.2947, 0.7207], ["O", 0.6442, 0.9249, 0.3426], ["Sc", 0.914, 0.4727, 0.7537], ["O", 0.6522, 0.8305, 0.2368], ["O", 0.4633, 0.4413, 0.7836], ["O", 0.2232, 0.6797, 0.6773], ["Ga", 0.8672, 0.7448, 0.5769], ["O", 0.3887, 0.651, 0.6151], ["O", 0.9162, 0.8696, 0.5242], ["Sc", 0.8588, 0.5455, 0.4895], ["O", 0.1847, 0.1987, 0.3335], ["O", 0.909, 0.4413, 0.435], ["O", 0.4325, 0.6562, 0.3536], ["O", 0.4892, 0.4524, 0.3314], ["Ga", 0.4574, 0.8291, 0.3413], ["Sc", 0.106, 0.0179, 0.6258], ["O", 0.7756, 0.9543, 0.894], ["O", 0.9826, 0.2766, 0.5069], ["Sc", 0.1919, 0.0342, 0.3219], ["O", 0.7168, 0.057, 0.5173], ["Ga", 0.5901, 0.5104, 0.2651], ["O", 0.7903, 0.9286, 0.4509], ["O", 0.9062, 0.8962, 0.7147], ["O", 0.387, 0.2207, 0.4601], ["O", 0.0127, 0.8017, 0.627], ["Ga", 0.7408, 0.3757, 0.3074], ["Ga", 0.2064, 0.0624, 0.474], ["O", 0.1017, 0.3805, 0.6157], ["O", 0.4821, 0.5802, 0.2386], ["O", 0.1316, 0.1534, 0.6898], ["O", 0.8068, 0.7796, 0.3635], ["O", 0.9725, 0.6738, 0.768], ["O", 0.3892, 0.2783, 0.8881], ["O", 0.2415, 0.7691, 0.5629], ["O", 0.6203, 0.0104, 0.7998], ["O", 0.4636, 0.7934, 0.4582], ["O", 0.9948, 0.8966, 0.2835], ["Sc", 0.3199, 0.5812, 0.4277], ["O", 0.2682, 0.7935, 0.8185], ["O", 0.4968, 0.9244, 0.5953], ["Sc", 0.544, 0.6299, 0.7474], ["Sc", 0.7906, 0.8955, 0.2966], ["Ga", 0.0628, 0.254, 0.4436], ["O", 0.3784, 0.7577, 0.269], ["O", 0.8881, 0.0996, 0.2962], ["Sc", 0.7584, 0.1277, 0.3448], ["O", 0.2524, 0.5457, 0.5086], ["Ga", 0.8836, 0.6969, 0.3171], ["Sc", 0.8026, 0.255, 0.4668], ["O", 0.306, 0.9591, 0.4718], ["Sc", 0.4381, 0.815, 0.6669], ["Ga", 0.3355, 0.3663, 0.8419], ["O", 0.5905, 0.772, 0.6824], ["O", 0.7259, 0.337, 0.7777], ["Sc", 0.5475, 0.6145, 0.6181], ["Ga", 0.7482, 0.9664, 0.8212], ["O", 0.2723, 0.9961, 0.6403], ["O", 0.4117, 0.2208, 0.7255], ["Sc", 0.7957, 0.4143, 0.6145], ["O", 0.6403, 0.0978, 0.4215], ["Sc", 0.8792, 0.7077, 0.7002], ["O", 0.5076, 0.1458, 0.558], ["O", 0.7888, 0.5638, 0.5669], ["O", 0.9843, 0.5177, 0.56], ["Ga", 0.5181, 0.2906, 0.5196], ["Sc", 0.0375, 0.2956, 0.7838], ["Ga", 0.7779, 0.9046, 0.6679], ["O", 0.2885, 0.4917, 0.8587], ["O", 0.3135, 0.058, 0.2583], ["O", 0.3649, 0.9094, 0.3678], ["O", 0.4557, 0.9766, 0.72], ["Sc", 0.8939, 0.0336, 0.5227], ["O", 0.9049, 0.3849, 0.3185], ["O", 0.7315, 0.624, 0.459], ["O", 0.4674, 0.5084, 0.4357], ["Sc", 0.2413, 0.5862, 0.8066], ["O", 0.5111, 0.4314, 0.5524], ["O", 0.0476, 0.9081, 0.8369], ["O", 0.1779, 0.621, 0.3994], ["O", 0.1971, 0.0498, 0.5509], ["Sc", 0.0536, 0.036, 0.7663], ["Sc", 0.3553, 0.3212, 0.3852], ["O", 0.9136, 0.0913, 0.7927], ["H", 0.3024, 0.7694, 0.2603], ["H", 0.5522, 0.6828, 0.234], ["H", 0.6011, 0.8756, 0.2314], ["H", 0.009, 0.8876, 0.2446], ["H", 0.4863, 0.3268, 0.8903], ["H", 0.994, 0.8746, 0.8699], ["H", 0.8489, 0.0386, 0.9074], ["H", 0.7391, 0.7561, 0.8231]]}, "structure_after_r2scan": {"lattice_angstrom": [[11.424, 0.0, 0.0], [-5.712, 9.894, 0.0], [0.0, 0.0, 24.164]], "sites_fractional": [["W", 0.1468, 0.6999, 0.0664], ["Se", 0.8129, 0.3672, 0.998], ["Se", 0.8137, 0.3674, 0.1367], ["W", 0.3127, 0.0333, 0.0664], ["Se", 0.9793, 0.6995, 0.9977], ["Se", 0.9809, 0.7002, 0.1361], ["W", 0.1465, 0.2003, 0.0666], ["Se", 0.8147, 0.8657, 0.9984], ["Se", 0.8152, 0.8668, 0.1358], ["W", 0.3119, 0.5332, 0.0659], ["Se", 0.9796, 0.2005, 0.9978], ["Se", 0.9798, 0.2001, 0.1359], ["W", 0.4794, 0.8687, 0.0653], ["Se", 0.1455, 0.5331, 0.9969], ["Se", 0.1472, 0.5341, 0.136], ["W", 0.4783, 0.366, 0.0666], ["Se", 0.1465, 0.0339, 0.9971], ["Se", 0.1473, 0.0343, 0.1361], ["W", 0.6467, 0.7007, 0.0666], ["Se", 0.3124, 0.367, 0.9974], ["Se", 0.312, 0.367, 0.1358], ["W", 0.8132, 0.0327, 0.0668], ["Se", 0.4801, 0.7007, 0.9966], ["Se", 0.4778, 0.7024, 0.133], ["W", 0.647, 0.201, 0.0674], ["Se", 0.3118, 0.867, 0.9967], ["Se", 0.3133, 0.8673, 0.1354], ["W", 0.8129, 0.5332, 0.0673], ["Se", 0.4809, 0.2002, 0.998], ["Se", 0.4783, 0.1991, 0.1358], ["W", 0.9813, 0.8671, 0.0669], ["Se", 0.6459, 0.5329, 0.9978], ["Se", 0.6448, 0.5332, 0.1354], ["W", 0.9799, 0.3677, 0.067], ["Se", 0.6477, 0.036, 0.9976], ["Se", 0.6459, 0.0329, 0.1358], ["O", 0.6613, 0.2894, 0.673], ["O", 0.4226, 0.7158, 0.7614], ["O", 0.5682, 0.6928, 0.541], ["O", 0.2072, 0.4361, 0.7415], ["O", 0.0721, 0.1069, 0.4704], ["Ga", 0.5736, 0.5634, 0.4998], ["O", 0.1834, 0.4365, 0.2832], ["O", 0.9237, 0.2161, 0.3968], ["O", 0.8051, 0.2367, 0.5978], ["O", 0.0051, 0.7222, 0.4608], ["Sc", 0.4515, 0.0762, 0.4145], ["Ga", 0.1257, 0.8164, 0.7978], ["Ga", 0.4748, 0.1775, 0.2834], ["Sc", 0.637, 0.591, 0.382], ["Ga", 0.3413, 0.0421, 0.7083], ["Sc", 0.3024, 0.3119, 0.7253], ["O", 0.1861, 0.9589, 0.7494], ["Ga", 0.3487, 0.5749, 0.2858], ["O", 0.1269, 0.9528, 0.4032], ["Sc", 0.6989, 0.166, 0.7266], ["O", 0.418, 0.482, 0.6779], ["O", 0.7505, 0.0479, 0.6786], ["Sc", 0.9344, 0.2047, 0.646], ["O", 0.1886, 0.2309, 0.7981], ["O", 0.6896, 0.7835, 0.8026], ["O", 0.6313, 0.1819, 0.3108], ["Sc", 0.9115, 0.833, 0.4399], ["Ga", 0.6397, 0.9353, 0.4518], ["Ga", 0.6394, 0.0912, 0.5766], ["O", 0.2074, 0.3753, 0.4026], ["Sc", 0.4009, 0.7306, 0.5401], ["Sc", 0.6011, 0.3761, 0.7354], ["Sc", 0.1754, 0.7949, 0.4164], ["O", 0.7588, 0.7463, 0.6285], ["O", 0.6975, 0.3375, 0.4973], ["O", 0.0385, 0.4627, 0.8084], ["O", 0.4036, 0.173, 0.3559], ["O", 0.7538, 0.5114, 0.3504], ["O", 0.7519, 0.6649, 0.265], ["Sc", 0.0957, 0.6727, 0.6183], ["Ga", 0.4457, 0.882, 0.7853], ["O", 0.9276, 0.0378, 0.6071], ["Sc", 0.0668, 0.2719, 0.3224], ["Ga", 0.0022, 0.5219, 0.3698], ["O", 0.917, 0.543, 0.6694], ["O", 0.6898, 0.5769, 0.719], ["Sc", 0.3264, 0.9679, 0.5634], ["O", 0.0318, 0.6903, 0.3425], ["O", 0.6031, 0.3544, 0.2547], ["Sc", 0.2482, 0.5119, 0.6647], ["Ga", 0.0919, 0.4385, 0.5436], ["O", 0.915, 0.2927, 0.7201], ["O", 0.6459, 0.9236, 0.3451], ["Sc", 0.9168, 0.4714, 0.7518], ["O", 0.6489, 0.8292, 0.2385], ["O", 0.4663, 0.4402, 0.7836], ["O", 0.2243, 0.6751, 0.6768], ["Ga", 0.8697, 0.7441, 0.5757], ["O", 0.3933, 0.6497, 0.6151], ["O", 0.9181, 0.8681, 0.523], ["Sc", 0.8614, 0.5437, 0.489], ["O", 0.1864, 0.194, 0.3336], ["O", 0.9098, 0.439, 0.4344], ["O", 0.4337, 0.6553, 0.3531], ["O", 0.4904, 0.4512, 0.331], ["Ga", 0.4591, 0.8284, 0.3409], ["Sc", 0.1083, 0.0158, 0.626], ["O", 0.7658, 0.9603, 0.8948], ["O", 0.9859, 0.2741, 0.5062], ["Sc", 0.1916, 0.0281, 0.3214], ["O", 0.719, 0.0534, 0.5165], ["Ga", 0.5875, 0.5073, 0.2637], ["O", 0.7954, 0.9295, 0.4494], ["O", 0.9114, 0.8963, 0.7129], ["O", 0.3908, 0.2179, 0.4596], ["O", 0.0154, 0.7994, 0.6257], ["Ga", 0.74, 0.3722, 0.3071], ["Ga", 0.2097, 0.0602, 0.474], ["O", 0.1032, 0.3803, 0.615], ["O", 0.4805, 0.5785, 0.238], ["O", 0.133, 0.1536, 0.6892], ["O", 0.8092, 0.7772, 0.3638], ["O", 0.9788, 0.6744, 0.765], ["O", 0.3828, 0.2727, 0.8895], ["O", 0.2443, 0.7658, 0.5632], ["O", 0.6237, 0.0113, 0.7971], ["O", 0.4668, 0.7916, 0.4579], ["O", 0.9943, 0.8925, 0.2835], ["Sc", 0.3223, 0.5784, 0.4269], ["O", 0.271, 0.7939, 0.8168], ["O", 0.4992, 0.921, 0.595], ["Sc", 0.549, 0.6304, 0.7482], ["Sc", 0.7899, 0.892, 0.2969], ["Ga", 0.0663, 0.2516, 0.443], ["O", 0.3779, 0.7567, 0.2694], ["O", 0.889, 0.0951, 0.2971], ["Sc", 0.7618, 0.1282, 0.3441], ["O", 0.2548, 0.544, 0.5082], ["Ga", 0.8843, 0.6943, 0.3166], ["Sc", 0.8057, 0.2532, 0.4667], ["O", 0.3083, 0.9563, 0.472], ["Sc", 0.4401, 0.8115, 0.6672], ["Ga", 0.3377, 0.3646, 0.842], ["O", 0.594, 0.7699, 0.6822], ["O", 0.7278, 0.336, 0.7758], ["Sc", 0.5513, 0.6126, 0.6185], ["Ga", 0.7505, 0.9679, 0.8211], ["O", 0.2739, 0.9938, 0.64], ["O", 0.4137, 0.219, 0.7249], ["Sc", 0.7954, 0.4101, 0.6125], ["O", 0.6433, 0.0985, 0.4212], ["Sc", 0.8822, 0.7065, 0.6988], ["O", 0.5102, 0.1418, 0.5578], ["O", 0.7912, 0.5632, 0.5663], ["O", 0.9853, 0.5141, 0.5585], ["Ga", 0.5207, 0.2867, 0.5198], ["Sc", 0.0411, 0.2961, 0.7845], ["Ga", 0.7808, 0.9032, 0.6672], ["O", 0.286, 0.4875, 0.8559], ["O", 0.3143, 0.0516, 0.2586], ["O", 0.3661, 0.9072, 0.3682], ["O", 0.458, 0.9754, 0.7185], ["Sc", 0.8967, 0.032, 0.5215], ["O", 0.9034, 0.38, 0.319], ["O", 0.7338, 0.621, 0.4584], ["O", 0.4701, 0.5063, 0.4353], ["Sc", 0.2428, 0.586, 0.8046], ["O", 0.5133, 0.4275, 0.5522], ["O", 0.0399, 0.8996, 0.8351], ["O", 0.1779, 0.6168, 0.3992], ["O", 0.199, 0.0469, 0.5507], ["Sc", 0.0557, 0.0355, 0.766], ["Sc", 0.3571, 0.3178, 0.3844], ["O", 0.9165, 0.091, 0.7926], ["H", 0.3057, 0.7724, 0.2581], ["H", 0.5503, 0.6813, 0.2338], ["H", 0.5999, 0.8761, 0.2313], ["H", 0.0079, 0.8872, 0.2442], ["H", 0.4763, 0.2974, 0.8858], ["H", 0.0303, 0.9035, 0.8745], ["H", 0.8363, 0.0456, 0.909], ["H", 0.745, 0.7593, 0.8246]]}, "definitions": "The barrier for holes is the channel's valence edge less the insulator's, and that for electrons is the insulator's conduction edge less the channel's. By our own rule, the glass's valence edge passes over one filled level for every 20 anions, which in oxides usually puts it 0.2 to 0.7 eV under the highest, and with nitrogen can put it further. Its conduction edge passes over up to as many empty levels that are spread over fewer than ten atoms.", "run_times": ["r²SCAN and HSE06 on the channel in our DFT code, 2 runs (3 to 12 atoms): 24 to 45 s each on 16 vCPUs (AMD EPYC, Intel Xeon).", "melt, quench and vibrations of the glass with PET-MAD, 6 runs (115 atoms): 1,354 to 2,599 s each on 4 vCPUs (AMD EPYC, Intel Xeon).", "r²SCAN relaxation of the glass in our DFT code, 6 runs (115 atoms): 100 to 635 s each on 16 vCPUs (AMD EPYC, Intel Xeon).", "levels of the glass in our DFT code, once with HSE06 and twice with dielectric-dependent PBE0, 6 runs (115 atoms): 388 to 642 s each on 16 vCPUs (AMD EPYC).", "melt and quench of the film with PET-MAD, 16 runs (142 atoms): 1,538 to 1,865 s each on 4 vCPUs (AMD EPYC, Intel Xeon).", "relaxation of the sheet on the film with PET-MAD and D3, 16 runs (178 atoms): 248 to 851 s each on 4 vCPUs (AMD EPYC, Intel Xeon).", "r²SCAN+rVV10 relaxation of the stack in our DFT code, 16 runs (178 atoms): 82 to 169 s each on 16 vCPUs (AMD EPYC, Intel Xeon)."]}